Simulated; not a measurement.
{"formula": "Ba2YZrO6", "space_group": "C2/m", "property": "relaxed structure and formation energy", "method": {"name": "r²SCAN", "program": "dft", "known_error": "On oxides and halides in our tests, it missed measured formation enthalpies by 0.07 eV per atom and volumes by 1% on average. Its competing phases and elements may have used any of our builds. Put on one zero, their energies agreed within 0.13 meV per atom in nine of ten, but about one magnetic run in fifty ended in another state."}, "notes": ["A learned potential took the relaxation's first steps, and DFT finished it. No distortion of lower symmetry was looked for, except any that an order of spins or orbitals brings, so the crystal may be unstable against one.", "The hull is built from a list of measured and predicted phases of these elements, in the same method. Most of those were relaxed by a learned potential and then loosely by DFT, which in a few left the potential's cell as it was.", "In our tests the cohesive energies of 22 transition metals missed by 0.4 eV per atom on average, and a compound carries its elements' errors in proportion.", "The states at the Fermi level are averaged over about 0.1 eV.", "A label such as O1 counts that element's sites, in the structure's order.", "The formation energy is relative to bcc Ba, hcp Y (ferromagnetic in r²SCAN, unlike the real metal; the moments lower that metal by about 40 meV per Y atom), ω-Zr (lower in r²SCAN than its usual form) and O₂ molecules.", "r²SCAN can give a metal moments that are too large, or that the real one lacks, and can choose the wrong order."], "caution": "Some of these results are doubtful; see the notes after them.", "values": {"formation_energy_eV_per_atom": -3.282, "energy_above_hull_meV_per_atom": 84, "cohesive_energy_eV_per_atom": 6.37, "band_gap_eV": 0.0, "states_at_fermi_level_per_eV_per_atom": 0.61, "unenhanced_sommerfeld_coefficient_mJ_per_K2_per_mol_of_atoms": 1.43, "density_g_per_cm3": 5.75, "volume_Å3_per_atom": 15.91, "magnetic_order": "ferromagnetic", "kind_of_order_is_decided_in_this_method": true, "net_moment_μB_per_formula_unit": 1.0, "dimensions_of_bonding": 3, "is_polar": false, "nearest_neighbours_Å": {"Zr–O": 2.1, "Y–O": 2.24, "Ba–O": 2.73}, "neighbours": {"Ba": "12 O at 2.73 to 3.39 Å [BaO₁₂ cuboctahedron]", "Y": "6 O (4 at 2.24 and 2 at 2.25 Å) [YO₆ octahedron]", "Zr": "6 O at 2.10 Å [ZrO₆ octahedron]", "O1": "1 Zr at 2.10 Å, 1 Y at 2.25 Å and 4 Ba (1 at 2.73, 2 at 3.06 and 1 at 3.39 Å)", "O2": "1 Zr at 2.10 Å, 1 Y at 2.24 Å and 4 Ba (2 at 2.84 to 2.85 and 2 at 3.23 to 3.25 Å)"}, "shortest_distances_of_other_pairs_Å": {"Ba–Zr": 3.71, "Ba–Y": 3.72}, "lowest_mixture_of_other_formulas": [{"formula": "BaZrO3", "space_group": "Pm-3m", "share_of_atoms": 0.5, "formation_energy_eV_per_atom": -3.596, "structure_is_from": "the Materials Project"}, {"formula": "BaY2O4", "space_group": "Pnma", "share_of_atoms": 0.35, "formation_energy_eV_per_atom": -3.585, "structure_is_from": "the Materials Project"}, {"formula": "BaO2", "space_group": "I4/mmm", "share_of_atoms": 0.15, "formation_energy_eV_per_atom": -2.087, "structure_is_from": "the Materials Project"}], "energy_above_that_mixture_meV_per_atom": 84}, "structure": {"cell": {"a": 10.52, "b": 6.071, "c": 6.112, "beta": 125.37}, "sites": [["Ba", "4i", 0.2495, 0, 0.7459], ["Y", "2a", 0, 0, 0], ["Zr", "2d", 0, 0.5, 0.5], ["O", "4i", 0.2588, 0, 0.2012], ["O", "8j", 0.0307, 0.2577, 0.2898]], "relaxed_in": "r²SCAN", "before_relaxation": {"source": "a calculated one from the Alexandria database", "space_group": "C2/m", "cell": {"a": 10.633, "b": 6.138, "c": 6.176, "beta": 125.35}, "sites": [["Ba", "4i", 0.2493, 0, 0.7447], ["Y", "2a", 0, 0, 0], ["Zr", "2d", 0, 0.5, 0.5], ["O", "4i", 0.2584, 0, 0.1996], ["O", "8j", 0.0317, 0.2572, 0.2905]]}}, "notes_on_the_results": {"notes": ["Through its 12 O, Ba shares faces with 6 Ba, 4 Y and 4 Zr, and corners with 12 Ba. Through its 6 O, Y shares faces with 8 Ba, and corners with 6 Zr. Through its 6 O, Zr shares faces with 8 Ba, and corners with 6 Y.", "Another structure of this formula, one from the Materials Project in space group Fm-3m, lies 8 meV per atom above the crystal.", "The crystal's carriers and moments are those of holes in its anions' p bands. A functional without exact exchange spreads such holes too far, and so can a hybrid on the same symmetric structure. A real crystal would probably trap them, on single anions or in bonds between two, and not be a magnetic metal."]}, "run_times": {"relaxation_and_ground_state": ["The learned potential PET-MAD, first guess at the structure, which DFT may not use (10 atoms): 11 s on 4 vCPUs (AMD EPYC).", "r²SCAN single point, 8 runs (10 atoms): from 7 s (5×5×5 k-mesh, light settings) to 28 s (5×5×5 k-mesh, spin-polarised, light settings) on 4 vCPUs (AMD EPYC), summing to 2.3 min.", "r²SCAN single point, 3 runs: from 11 s (10 atoms, 8×8×8 k-mesh) to 15 s (10 atoms, 8×8×8 k-mesh, spin-polarised) on 16 vCPUs (AMD EPYC), summing to 39 s.", "r²SCAN relaxation (10 atoms, 6×6×6 k-mesh, spin-polarised, 5 steps): 15 s on 16 vCPUs (AMD EPYC).", "r²SCAN single point with band energies, 2 runs (10 atoms, 8×8×8 k-mesh, spin-polarised): 17 s (bands at 5 k-points) and 28 s (bands at 400 k-points) on 16 vCPUs (AMD EPYC).", "Together these used 36 vCPU-minutes."]}}